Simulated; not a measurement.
{"material": "Al₃Sc(111) on YF₃(001) (β-YF₃ structure)", "family": "metal films on oxides and halides", "design": {"metal": "Al3Sc(111)", "substrate": "YF3(001)"}, "interface": "Al₃Sc(111) on YF₃(001) (β-YF₃ structure)", "metal_structure": "L1₂", "model": "A clean film on a clean face, at 0 K. It is strained to a common cell with at least six of its atoms to a layer, and never to a smaller one or a multiple of that, even where the two lattices match, so it usually meets the face at many different sites. The work of adhesion is the work to part them, or twice the metal's surface energy if that is less. The contact angle follows from it by the Young–Dupré equation.", "method": "r²SCAN+rVV10 with PAW at 450 eV, in the DFT code. The learned potential PET-MAD searched for the face's reconstruction and the film's placing, and DFT relaxed the lowest that it found, with the ceramic's lower half held and the film's outer layers rigid. There is no dipole correction. Each material's crystal and surface energy, and an insulator's band edges, were calculated once beforehand, and aren't among this design's timed runs.", "check_against_measurements": {"summary": "The work of adhesion was compared with published wetting, mostly read at second hand (Harding 1970, Ogino 1973, Li 1992, Gladkikh 2015, and others). Nearly all is of liquid drops, whose works were divided by 0.78, the median ratio of the liquids' measured tensions to the calculated surface energies. On 46 pairs, changes were 0.73 J/m² off, against 0.84 for predicting none, but changes of substrate alone were no better than predicting none, and Fe, Co and Ni on silica came out about 1 J/m² too low. So the least change is supported only for a change of metal. A single contact angle, fitted to all pairs, does better, at 0.60. Pairs that reacted in the laboratory were left out, though some are allowed here, such as Ti on MgO. The angle was not scored, and the height and the barrier are unchecked. Three pairs that were found later, on Y₂O₃ and BaTiO₃, were missed by 0.4 to 0.6 J/m², and leave those figures nearly as they are. Only 16 of the listed crystals were compared, so the rest are unchecked, as are films of Sb, Bi and compounds.", "properties": {"work of adhesion": {"bar": "missed, with an error in a change of 0.73 J/m² where at most 0.45 was allowed, and 73% of signs right where 80% were needed", "least_change_taken_as_resolved": "0.8 J/m²"}}, "failed": {"a work of adhesion's change between two substrates": "an error in a change of 0.68 J/m², against a bar of 0.45 and 0.60 for predicting no change"}}, "known_limit": "The work to part is the strained film's, while the metal's surface energy is the unstrained one. The contact angle, the cap on the work of adhesion and any interface energy therefore mix the two, and may be biased where the strain changes the film's area by over 5%, as it does in this cell. The size of that bias wasn't calculated.", "warnings": ["To fit the cell, the film is strained by over 7% in one direction, far more than a thick film would hold. The work to part is that strained film's, while the metal's surface energy, which sets the contact angle and caps the work of adhesion, is the unstrained one.", "The film is perfectly ordered, and none of its elements is let gather at a face. Its contact angle is only formal."], "caution": "Some of these results are doubtful; see the notes after them.", "work_of_adhesion_J_per_m2": 0.69, "work_to_part_J_per_m2": 0.69, "work_to_part_before_sides_relax_J_per_m2": 1.4, "work_to_part_by_PET_MAD_J_per_m2": 0.67, "given_back_as_sides_relax_J_per_m2": {"film": 0.3, "ceramic": 0.4}, "contact_angle_degrees": 123, "metal_surface_energy_J_per_m2": 1.5, "ceramic_surface_energy_mean_of_both_faces_J_per_m2": 1.05, "first_layer_above_highest_ceramic_atom_angstrom": 2.16, "first_layer_to_nearest_ceramic_atom": {"Al–F": {"least_angstrom": 1.87, "mean_angstrom": 3.05, "film_atoms": 15, "film_atoms_near_the_least": 3, "near_means_within_angstrom": 0.35}, "Al–Y": {"least_angstrom": 3.16, "mean_angstrom": 3.62, "film_atoms": 15, "film_atoms_near_the_least": 6, "near_means_within_angstrom": 0.35}, "Sc–F": {"least_angstrom": 2.08, "mean_angstrom": 2.67, "film_atoms": 5, "film_atoms_near_the_least": 3, "near_means_within_angstrom": 0.35}, "Sc–Y": {"least_angstrom": 3.23, "mean_angstrom": 3.53, "film_atoms": 5, "film_atoms_near_the_least": 3, "near_means_within_angstrom": 0.35}}, "in_the_top_angstrom_of_a_cell_of_the_bare_face": "3 F and 1 Y", "area_angstrom2": 130.6, "film_principal_strains": [-0.0086, -0.0862], "angle_as_laid_between_film_shortest_in_plane_bond_and_face_shortest_repeat_degrees": 15.0, "k_mesh": [3, 2, 1], "electron_barrier_with_HSE06_edges_eV": 3.43, "ceramic_HSE06_gap_on_its_mesh_eV": 10.32, "barrier_range_over_the_middle_atoms_eV": 0.92, "barrier_definition": "The bulk's HSE06 conduction edge, lined up on the electrostatic potential at the slab's middle atoms, less the slab's r²SCAN+rVV10 Fermi level. The range is the span of those atoms' line-ups. That span is between single sites of a thin, relaxed slab, and isn't the mean's error. In 173 test designs the innermost atoms alone moved the mean by at most about 0.25 eV.", "bulk_HSE06_and_r2SCAN_edges_seconds_on_16_CPUs": 31, "crystals": ["YF₃ is indexed in Pnma, with a = 6.364 Å, b = 6.838 Å, c = 4.347 Å, as DFT relaxed it. It started from the Crystallography Open Database's entry 4124705, which PET-MAD relaxed first.", "Al₃Sc is indexed in Pm-3m, with a = 4.079 Å, as DFT relaxed it. It started from the Materials Project's entry mp-2121, which PET-MAD relaxed first."], "structure_relaxed_by_PET_MAD": {"cell_angstrom": [[6.364, 6.838, 0.0], [-12.729, 6.838, 0.0], [0.0, 0.0, 28.749]], "elements": ["F", "F", "F", "F", "F", "F", "F", "F", "F", "Y", "Y", "Y", "Y", "Y", "Y", "F", "F", "F", "F", "F", "F", "F", "F", "F", "F", "F", "F", "F", "F", "F", "F", "F", "F", "Y", "Y", "Y", "Y", "Y", "Y", "F", "F", "F", "F", "F", "F", "F", "F", "F", "F", "F", "F", "F", "F", "F", "F", "F", "F", "Y", "Y", "Y", "Y", "Y", "Y", "F", "F", "F", "F", "F", "F", "F", "F", "F", "F", "F", "F", "F", "F", "F", "F", "F", "F", "Y", "Y", "Y", "Y", "Y", "Y", "F", "F", "F", "F", "F", "F", "F", "F", "F", "Al", "Al", "Al", "Al", "Al", "Al", "Al", "Al", "Al", "Al", "Al", "Al", "Al", "Al", "Al", "Sc", "Sc", "Sc", "Sc", "Sc", "Al", "Al", "Al", "Al", "Al", "Al", "Al", "Al", "Al", "Al", "Al", "Al", "Al", "Al", "Al", "Sc", "Sc", "Sc", "Sc", "Sc", "Al", "Al", "Al", "Al", "Al", "Al", "Al", "Al", "Al", "Al", "Al", "Al", "Al", "Al", "Al", "Sc", "Sc", "Sc", "Sc", "Sc", "Al", "Al", "Al", "Al", "Al", "Al", "Al", "Al", "Al", "Al", "Al", "Al", "Al", "Al", "Al", "Sc", "Sc", "Sc", "Sc", "Sc"], "positions_angstrom": [[-3.843, 10.023, 5.501], [2.521, 3.184, 5.501], [-3.843, 3.184, 5.501], [-3.842, 7.071, 5.5], [-10.207, 7.071, 5.5], [2.522, 7.071, 5.5], [-6.093, 11.967, 6.167], [0.271, 5.128, 6.167], [-6.093, 5.128, 6.167], [-2.383, 8.547, 6.3], [-8.748, 8.547, 6.3], [-2.383, 1.709, 6.3], [-3.988, 11.966, 6.665], [2.376, 5.128, 6.665], [-3.988, 5.128, 6.665], [-0.283, 8.548, 6.825], [-6.647, 8.548, 6.825], [-0.283, 1.709, 6.825], [-2.026, 10.697, 6.897], [-8.39, 10.697, 6.897], [-2.026, 3.858, 6.897], [-8.39, 6.398, 6.897], [4.338, 6.398, 6.897], [-2.026, 6.398, 6.897], [-5.208, 10.618, 8.04], [1.156, 3.779, 8.04], [-5.208, 3.779, 8.04], [-11.573, 6.478, 8.039], [1.156, 6.478, 8.039], [-5.208, 6.478, 8.039], [-3.347, 8.548, 8.199], [-9.711, 8.548, 8.199], [3.018, 8.548, 8.199], [-7.102, 5.129, 8.245], [-7.102, 11.967, 8.245], [-0.738, 5.129, 8.245], [-5.532, 8.548, 8.853], [0.832, 1.71, 8.853], [0.832, 8.548, 8.853], [-9.408, 5.129, 8.955], [3.321, 5.129, 8.955], [-3.043, 5.129, 8.955], [-1.056, 9.826, 9.094], [-7.421, 9.826, 9.094], [-1.056, 2.987, 9.094], [-1.056, 7.271, 9.094], [-7.421, 7.271, 9.094], [5.308, 7.271, 9.094], [-4.185, 9.832, 10.263], [2.133, 2.976, 10.266], [-4.198, 2.988, 10.307], [-4.186, 7.267, 10.296], [-10.592, 7.278, 10.279], [2.16, 7.284, 10.273], [-6.155, 11.957, 10.42], [0.193, 5.148, 10.463], [-6.125, 5.174, 10.473], [-2.321, 8.56, 10.544], [-8.692, 8.545, 10.527], [-2.31, 1.709, 10.539], [-3.931, 11.98, 10.993], [2.402, 5.114, 10.954], [-3.919, 5.132, 11.011], [-0.123, 8.555, 11.156], [-6.459, 8.569, 11.097], [-0.16, 1.7, 11.244], [-2.052, 10.709, 11.388], [-8.466, 10.674, 11.34], [-2.039, 3.854, 11.432], [-8.431, 6.417, 11.298], [4.251, 6.39, 11.43], [-2.056, 6.412, 11.471], [-5.08, 10.733, 12.506], [1.226, 3.867, 12.541], [-5.19, 3.888, 12.562], [-11.586, 6.405, 12.532], [1.336, 6.362, 12.536], [-4.994, 6.357, 12.645], [-3.287, 8.579, 12.533], [-9.7, 8.544, 12.54], [3.108, 8.563, 12.556], [-7.101, 5.217, 12.686], [-7.075, 11.898, 12.633], [-0.667, 5.15, 12.75], [-5.392, 8.565, 13.048], [0.985, 1.698, 13.167], [1.031, 8.564, 13.039], [-9.274, 5.318, 13.492], [3.788, 4.822, 13.776], [-2.7, 4.991, 13.712], [-1.001, 10.007, 13.74], [-7.106, 9.891, 13.609], [-0.762, 3.005, 13.798], [-0.627, 7.263, 13.698], [-7.142, 7.246, 13.437], [5.403, 7.043, 13.833], [-9.76, 15.721, 15.94], [-4.622, 17.097, 16.169], [-13.585, 19.753, 16.165], [-8.499, 21.134, 16.131], [-12.287, 25.322, 16.123], [-1.416, 20.582, 15.722], [-15.461, 21.903, 16.064], [-11.651, 17.764, 16.043], [-6.576, 19.159, 16.192], [-10.369, 23.255, 15.966], [-4.015, 19.917, 16.064], [-5.256, 14.419, 16.171], [-7.8, 23.86, 15.61], [-9.131, 18.553, 15.567], [-12.911, 22.577, 16.149], [-7.18, 16.49, 16.0], [-2.109, 17.816, 15.729], [-11.051, 20.526, 16.211], [-5.944, 21.87, 16.292], [-16.112, 19.169, 15.512], [-7.603, 17.989, 18.484], [-2.497, 19.357, 18.39], [-11.423, 22.152, 18.483], [-12.703, 16.66, 18.508], [-16.495, 20.726, 18.408], [-5.672, 15.954, 18.476], [-13.336, 24.183, 18.414], [-9.522, 20.032, 18.507], [-4.385, 21.407, 18.499], [-14.644, 18.662, 18.413], [-8.226, 15.272, 18.429], [-3.122, 16.622, 18.42], [-12.07, 19.336, 18.508], [-6.977, 20.721, 18.543], [-10.777, 24.851, 18.362], [-5.05, 18.691, 18.562], [-6.336, 13.239, 18.537], [-8.873, 22.767, 18.506], [-10.146, 17.305, 18.491], [-13.944, 21.4, 18.557], [-6.744, 14.792, 20.893], [-14.381, 22.998, 20.893], [-10.562, 18.895, 20.893], [-5.471, 20.263, 20.893], [-9.289, 24.366, 20.893], [-8.653, 16.844, 20.893], [-3.561, 18.211, 20.893], [-12.471, 20.947, 20.893], [-7.38, 22.314, 20.893], [-17.563, 19.579, 20.893], [-6.107, 17.527, 20.893], [-1.016, 18.895, 20.893], [-9.926, 21.63, 20.893], [-11.198, 16.16, 20.893], [-15.017, 20.263, 20.893], [-2.925, 20.947, 20.893], [-4.198, 15.476, 20.893], [-13.108, 18.211, 20.893], [-8.016, 19.579, 20.893], [-11.835, 23.682, 20.893], [-9.714, 15.704, 23.249], [-4.622, 17.072, 23.249], [-13.532, 19.807, 23.249], [-8.441, 21.174, 23.249], [-12.259, 25.278, 23.249], [-1.44, 20.491, 23.249], [-15.441, 21.858, 23.249], [-11.623, 17.755, 23.249], [-6.531, 19.123, 23.249], [-10.35, 23.226, 23.249], [-3.986, 19.807, 23.249], [-5.258, 14.336, 23.249], [-7.804, 23.91, 23.249], [-9.077, 18.439, 23.249], [-12.896, 22.542, 23.249], [-7.168, 16.388, 23.249], [-2.076, 17.755, 23.249], [-10.986, 20.491, 23.249], [-5.895, 21.858, 23.249], [-16.078, 19.123, 23.249]]}, "structure_relaxed_by_DFT": {"cell_angstrom": [[6.364, 6.838, 0.0], [-12.729, 6.838, 0.0], [0.0, 0.0, 28.749]], "elements": ["F", "F", "F", "F", "F", "F", "F", "F", "F", "Y", "Y", "Y", "Y", "Y", "Y", "F", "F", "F", "F", "F", "F", "F", "F", "F", "F", "F", "F", "F", "F", "F", "F", "F", "F", "Y", "Y", "Y", "Y", "Y", "Y", "F", "F", "F", "F", "F", "F", "F", "F", "F", "F", "F", "F", "F", "F", "F", "F", "F", "F", "Y", "Y", "Y", "Y", "Y", "Y", "F", "F", "F", "F", "F", "F", "F", "F", "F", "F", "F", "F", "F", "F", "F", "F", "F", "F", "Y", "Y", "Y", "Y", "Y", "Y", "F", "F", "F", "F", "F", "F", "F", "F", "F", "Al", "Al", "Al", "Al", "Al", "Al", "Al", "Al", "Al", "Al", "Al", "Al", "Al", "Al", "Al", "Sc", "Sc", "Sc", "Sc", "Sc", "Al", "Al", "Al", "Al", "Al", "Al", "Al", "Al", "Al", "Al", "Al", "Al", "Al", "Al", "Al", "Sc", "Sc", "Sc", "Sc", "Sc", "Al", "Al", "Al", "Al", "Al", "Al", "Al", "Al", "Al", "Al", "Al", "Al", "Al", "Al", "Al", "Sc", "Sc", "Sc", "Sc", "Sc", "Al", "Al", "Al", "Al", "Al", "Al", "Al", "Al", "Al", "Al", "Al", "Al", "Al", "Al", "Al", "Sc", "Sc", "Sc", "Sc", "Sc"], "positions_angstrom": [[-3.843, 10.023, 5.501], [2.521, 3.184, 5.501], [-3.843, 3.184, 5.501], [-3.842, 7.071, 5.5], [-10.207, 7.071, 5.5], [2.522, 7.071, 5.5], [-6.093, 11.967, 6.167], [0.271, 5.128, 6.167], [-6.093, 5.128, 6.167], [-2.383, 8.547, 6.3], [-8.748, 8.547, 6.3], [-2.383, 1.709, 6.3], [-3.988, 11.966, 6.665], [2.376, 5.128, 6.665], [-3.988, 5.128, 6.665], [-0.283, 8.548, 6.825], [-6.647, 8.548, 6.825], [-0.283, 1.709, 6.825], [-2.026, 10.697, 6.897], [-8.39, 10.697, 6.897], [-2.026, 3.858, 6.897], [-8.39, 6.398, 6.897], [4.338, 6.398, 6.897], [-2.026, 6.398, 6.897], [-5.208, 10.618, 8.04], [1.156, 3.779, 8.04], [-5.208, 3.779, 8.04], [-11.573, 6.478, 8.039], [1.156, 6.478, 8.039], [-5.208, 6.478, 8.039], [-3.347, 8.548, 8.199], [-9.711, 8.548, 8.199], [3.018, 8.548, 8.199], [-7.102, 5.129, 8.245], [-7.102, 11.967, 8.245], [-0.738, 5.129, 8.245], [-5.532, 8.548, 8.853], [0.832, 1.71, 8.853], [0.832, 8.548, 8.853], [-9.408, 5.129, 8.955], [3.321, 5.129, 8.955], [-3.043, 5.129, 8.955], [-1.056, 9.826, 9.094], [-7.421, 9.826, 9.094], [-1.056, 2.987, 9.094], [-1.056, 7.271, 9.094], [-7.421, 7.271, 9.094], [5.308, 7.271, 9.094], [-4.163, 9.846, 10.232], [2.139, 2.983, 10.248], [-4.197, 3.013, 10.26], [-4.183, 7.258, 10.251], [-10.562, 7.278, 10.252], [2.15, 7.283, 10.249], [-6.092, 11.997, 10.346], [0.213, 5.148, 10.399], [-6.122, 5.179, 10.413], [-2.32, 8.547, 10.568], [-8.682, 8.562, 10.537], [-2.328, 1.732, 10.545], [-3.884, 11.974, 11.026], [2.41, 5.118, 11.016], [-3.934, 5.132, 11.041], [-0.106, 8.576, 11.127], [-6.429, 8.586, 11.073], [-0.154, 1.681, 11.224], [-2.027, 10.709, 11.346], [-8.395, 10.729, 11.14], [-2.04, 3.849, 11.397], [-8.421, 6.415, 11.258], [4.272, 6.442, 11.289], [-2.083, 6.387, 11.407], [-5.147, 10.736, 12.46], [1.147, 3.852, 12.49], [-5.235, 3.885, 12.515], [-11.537, 6.431, 12.479], [1.282, 6.372, 12.519], [-5.06, 6.388, 12.595], [-3.394, 8.579, 12.478], [-9.72, 8.646, 12.501], [3.0, 8.573, 12.496], [-7.113, 5.239, 12.689], [-7.05, 12.004, 12.452], [-0.697, 5.141, 12.755], [-5.462, 8.591, 13.126], [0.966, 1.702, 13.224], [0.943, 8.566, 13.114], [-9.329, 5.268, 13.373], [3.57, 4.888, 13.244], [-2.767, 4.939, 13.611], [-1.055, 10.005, 13.642], [-7.316, 9.971, 13.368], [-0.79, 2.969, 13.792], [-0.771, 7.263, 13.487], [-7.235, 7.314, 13.303], [5.362, 7.05, 13.646], [-9.788, 15.544, 16.009], [-4.615, 16.982, 16.2], [-13.676, 19.604, 16.162], [-8.565, 21.065, 16.132], [-12.507, 25.162, 16.115], [-1.486, 20.411, 15.548], [-15.525, 21.751, 16.078], [-11.696, 17.625, 16.063], [-6.666, 19.084, 16.209], [-10.443, 23.143, 16.012], [-4.051, 19.708, 16.025], [-5.352, 14.288, 16.192], [-7.854, 23.708, 15.515], [-9.214, 18.507, 15.474], [-13.035, 22.474, 16.216], [-7.238, 16.391, 15.978], [-2.236, 17.515, 14.952], [-11.126, 20.407, 16.295], [-5.984, 21.76, 16.389], [-16.23, 19.017, 15.405], [-7.65, 17.878, 18.528], [-2.536, 19.213, 18.386], [-11.489, 22.041, 18.546], [-12.754, 16.54, 18.584], [-16.552, 20.616, 18.446], [-5.715, 15.819, 18.5], [-13.403, 24.046, 18.489], [-9.561, 19.912, 18.547], [-4.406, 21.258, 18.546], [-14.701, 18.53, 18.458], [-8.268, 15.13, 18.455], [-3.162, 16.477, 18.443], [-12.127, 19.188, 18.549], [-7.028, 20.6, 18.601], [-10.848, 24.712, 18.37], [-5.106, 18.563, 18.61], [-6.374, 13.105, 18.621], [-8.929, 22.646, 18.586], [-10.184, 17.167, 18.539], [-13.993, 21.245, 18.637], [-6.793, 14.679, 20.956], [-14.43, 22.885, 20.956], [-10.612, 18.782, 20.956], [-5.52, 20.15, 20.956], [-9.339, 24.253, 20.956], [-8.702, 16.731, 20.956], [-3.611, 18.098, 20.956], [-12.521, 20.834, 20.956], [-7.43, 22.201, 20.956], [-17.613, 19.466, 20.956], [-6.157, 17.415, 20.956], [-1.065, 18.782, 20.956], [-9.975, 21.518, 20.956], [-11.248, 16.047, 20.956], [-15.067, 20.15, 20.956], [-2.975, 20.834, 20.956], [-4.247, 15.363, 20.956], [-13.158, 18.098, 20.956], [-8.066, 19.466, 20.956], [-11.885, 23.569, 20.956], [-9.763, 15.591, 23.312], [-4.672, 16.959, 23.312], [-13.582, 19.694, 23.312], [-8.49, 21.062, 23.312], [-12.309, 25.165, 23.312], [-1.49, 20.378, 23.312], [-15.491, 21.746, 23.312], [-11.672, 17.642, 23.312], [-6.581, 19.01, 23.312], [-10.4, 23.113, 23.312], [-4.035, 19.694, 23.312], [-5.308, 14.223, 23.312], [-7.854, 23.797, 23.312], [-9.127, 18.326, 23.312], [-12.945, 22.429, 23.312], [-7.218, 16.275, 23.312], [-2.126, 17.642, 23.312], [-11.036, 20.378, 23.312], [-5.945, 21.746, 23.312], [-16.128, 19.01, 23.312]]}, "notes_on_the_results": {"warnings": ["The first layer has been pulled out of shape. For 1 of its 5 Sc, the nearest atom of the film's other layers is 3.76 Å away, against 2.82 Å as it was laid. Parting the film just behind that layer wasn't calculated."]}, "run_times": ["search of a film's placings with PET-MAD (176 atoms): 258 s on 16 vCPUs (AMD EPYC).", "r²SCAN+rVV10 relaxation of a slab, 5 runs (80 to 176 atoms): 60 to 1,135 s each on 16 vCPUs (AMD EPYC).", "r²SCAN+rVV10 levels of a slab (176 atoms): 93 s on 16 vCPUs (AMD EPYC)."]}